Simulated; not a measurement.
{"formula": "Na5BiSe4", "space_group": "Immm", "property": "relaxed structure and formation energy", "method": {"name": "r²SCAN+rVV10", "program": "dft"}, "notes": ["A learned potential took the relaxation's first steps, and DFT finished it. No distortion of lower symmetry was looked for, except any that an order of spins or orbitals brings, so the crystal may be unstable against one.", "The values with spin–orbit coupling rest on a further run, with no atom moved. All the others leave it out. In our tests on four compounds of Pb, formation energies lay 0.12 eV per atom below measured enthalpies on average without the coupling, and 0.03 below with it.", "The hull is built from a list of measured and predicted phases of these elements, in the same method. Most of those were relaxed by a learned potential and then loosely by DFT, which in a few left the potential's cell as it was.", "Without spin–orbit coupling, which lowers free atoms of Tl, Pb, Bi and Po, the cohesive energy is too high.", "A label such as Na1 counts that element's sites, in the structure's order.", "The formation energy is relative to bcc Na, rhombohedral Bi and trigonal Se.", "Our list of phases has no other structure of this formula, so none was compared.", "Without spin–orbit coupling, the gap in r²SCAN+rVV10 of a compound of Pb, Bi or Po can be far wider than the real one, as it is in PbTe and Bi₂Te₃.", "With spin–orbit coupling a gap in r²SCAN+rVV10 is usually too narrow, so it needn't be nearer the real one than the gap without."], "structure": {"cell": {"a": 4.394, "b": 7.91, "c": 15.745}, "sites": [["Na", "2a", 0, 0, 0], ["Na", "8l", 0, 0.2276, 0.3243], ["Bi", "2d", 0.5, 0, 0.5], ["Se", "4h", 0, 0.2562, 0.5], ["Se", "4j", 0.5, 0, 0.3052]], "relaxed_in": "r²SCAN+rVV10", "before_relaxation": {"source": "a calculated one from the Alexandria database", "space_group": "Immm", "cell": {"a": 4.471, "b": 7.983, "c": 16.007}, "sites": [["Na", "2a", 0, 0, 0], ["Na", "8l", 0, 0.2256, 0.3246], ["Bi", "2d", 0.5, 0, 0.5], ["Se", "4h", 0, 0.2554, 0.5], ["Se", "4j", 0.5, 0, 0.3062]]}}, "values": {"formation_energy_eV_per_atom": -1.028, "energy_above_hull_meV_per_atom": 67, "cohesive_energy_eV_per_atom": 2.93, "band_gap_eV": 1.6, "gap_is_direct": false, "least_direct_gap_eV": 1.8, "density_g_per_cm3": 3.88, "volume_Å3_per_atom": 27.36, "magnetic_order": "none", "formation_energy_with_spin_orbit_eV_per_atom": -0.998, "band_gap_with_spin_orbit_eV": 1.26, "least_direct_gap_with_spin_orbit_eV": 1.44, "dimensions_of_bonding": 3, "is_polar": false, "nearest_neighbours_Å": {"Na–Se": 2.78, "Bi–Se": 2.99}, "neighbours": {"Na1": "4 Se at 2.92 Å [NaSe₄ square, angles 83 to 97°]", "Na2": "4 Se (1 at 2.78, 2 at 2.86 and 1 at 2.97 Å) [NaSe₄, with angles of 99, 101, 113 and 129°]", "Bi": "6 Se (4 at 2.99 and 2 at 3.07 Å) [BiSe₆ octahedron, angles 85 to 95°]", "Se1": "4 Na (2 at 2.78 and 2 at 2.92 Å) and 2 Bi at 2.99 Å", "Se2": "6 Na (4 at 2.86 and 2 at 2.97 Å) and 1 Bi at 3.07 Å"}, "shortest_distances_of_other_pairs_Å": {"Na–Na": 3.23, "Na–Bi": 3.96}, "lowest_mixture_of_other_formulas": [{"formula": "Na2Se", "space_group": "Fm-3m", "share_of_atoms": 0.6, "formation_energy_eV_per_atom": -1.253, "structure_is_from": "the Materials Project"}, {"formula": "NaBiSe2", "space_group": "R-3m", "share_of_atoms": 0.4, "formation_energy_eV_per_atom": -0.859, "structure_is_from": "the Materials Project"}], "energy_above_that_mixture_meV_per_atom": 67}, "notes_on_the_results": {"notes": ["Through its 4 Se, Na1 shares edges with 2 Na and 2 Bi, and corners with 8 Na (Na–Se–Na 93°) and 4 Bi. Through its 4 Se, Na2 shares edges with 3 Na and 2 Bi, and corners with 12 Na (Na–Se–Na 93 to 171°) and 1 Bi. Through its 6 Se, Bi shares edges with 10 Na and 2 Bi, and corners with 8 Na.", "No moments survive from a start with parallel spins.", "The band gap is indirect, from a point near k = (0.17, 0.5, 0) to the zone-boundary point k = (0, 0.5, 0.5). The least direct gap lies at the zone-boundary point k = (0, 0.5, 0.5). Here k is in the reciprocal axes of the conventional cell."], "on_the_method": {"known_error": "On compounds with a large volume per atom in our tests, it missed measured formation enthalpies by 0.06 eV per atom and volumes by 1.7% on average. Its competing phases and elements may have used any of our builds. Put on one zero, their energies agreed within 0.13 meV per atom in nine of ten, but about one magnetic run in fifty ended in another state."}}, "run_times": {"relaxation_and_ground_state": ["The learned potential PET-MAD, first guess at the structure, which DFT may not use (10 atoms): 14 s on 4 vCPUs (Intel Xeon).", "r²SCAN+rVV10 single point, 3 runs (10 atoms): from 4 s (24 k-points) to 21 s (135 k-points) on 4 vCPUs, summing to 34 s.", "r²SCAN+rVV10 relaxation (10 atoms, 45 k-points, 5 steps): 11 s on 4 vCPUs (AMD EPYC).", "r²SCAN+rVV10 single point with band energies, 2 runs (10 atoms, 40 k-points): 17 s (bands at 15 k-points) and 29 s (bands at 44 k-points) on 4 vCPUs (Intel Xeon).", "r²SCAN+rVV10+SOC single point with band energies, 2 runs (10 atoms, 24 k-points): 8 s (bands at 11 k-points) and 13 s (with a search for the band edges over many further k-points) on 16 vCPUs (Intel Xeon).", "Together these used 13 vCPU-minutes."]}}